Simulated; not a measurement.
{"formula": "Zn2OS", "space_group": "I-42d", "property": "Raman spectrum", "method": {"name": "harmonic modes at Γ, from force constants, Born charges and Raman tensors by perturbation theory in r²SCAN, with Placzek's formula for a powder's areas at 532 nm and 300 K, off resonance", "program": "The DFT code, with our own scripts for the modes, their symmetries and their areas", "known_error": "In our tests on 40 insulators, half of 110 measured Raman lines were met within 1.4%, and nine in ten within 7%; the line of largest area was the one that is measured strongest in 8 of 10 crystals (whose spectra we took from memory), and no efficiency was set against a measured one."}, "notes": ["Strongest means of largest area. Widths aren't calculated, and a narrow line may stand taller.", "Only a few kinds of bond are examined in naming a mode's motion, so it may also stretch others.", "Stability away from Γ wasn't calculated.", "The remaining notes are on the crystal's structure and ground state.", "The gap of an oxide of Zn, Cd, In or tetravalent Sn in r²SCAN is often half the real one."], "caution": "Some of these results are doubtful; see the notes after them.", "structure": {"cell": {"a": 4.958, "c": 9.901}, "sites": [["Zn", "8d", 0.1943, 0.25, 0.125], ["O", "4a", 0, 0, 0], ["S", "4b", 0, 0, 0.5]], "relaxed_in": "r²SCAN", "starting_structure": "a calculated one from the Open Quantum Materials Database"}, "values": {"lines_allowed_by_symmetry": 13, "strongest_line_cm-1": 204, "strongest_line_percent_of_area": 63, "strongest_line_efficiency_1e-9_per_cm_per_sr": 200, "total_efficiency_1e-9_per_cm_per_sr": 310, "lines": [{"frequency_cm-1": 102, "symmetry": "E", "area_percent_of_strongest": 7, "kinetic_energy_and_motion": "Zn 88%"}, {"frequency_cm-1": 137, "symmetry": "E", "area_percent_of_strongest": "<1", "kinetic_energy_and_motion": "Zn 92%"}, {"frequency_cm-1": 139, "symmetry": "B1", "area_percent_of_strongest": 7, "kinetic_energy_and_motion": "Zn 88%"}, {"frequency_cm-1": 145, "symmetry": "B2", "area_percent_of_strongest": "<1", "kinetic_energy_and_motion": "Zn 87%"}, {"frequency_cm-1": 204, "symmetry": "A1", "area_percent_of_strongest": 100, "kinetic_energy_and_motion": "Zn 100%"}, {"frequency_cm-1": 280, "symmetry": "B2", "area_percent_of_strongest": "<1", "kinetic_energy_and_motion": "S 68%, Zn 29%"}, {"frequency_cm-1": 289, "symmetry": "E", "area_percent_of_strongest": 2, "kinetic_energy_and_motion": "S 69%, Zn 26%"}, {"frequency_cm-1": 335, "symmetry": "E", "area_percent_of_strongest": 15, "kinetic_energy_and_motion": "S 87%"}, {"frequency_cm-1": 339, "symmetry": "B1", "area_percent_of_strongest": 19, "kinetic_energy_and_motion": "S 88%"}, {"frequency_cm-1": 430, "symmetry": "E", "area_percent_of_strongest": 1, "kinetic_energy_and_motion": "O 87%; stretches Zn–O"}, {"frequency_cm-1": 434, "symmetry": "B2", "area_percent_of_strongest": "<1", "kinetic_energy_and_motion": "O 85%; stretches Zn–O"}, {"frequency_cm-1": 450, "symmetry": "E", "area_percent_of_strongest": 3, "kinetic_energy_and_motion": "O 92%; stretches Zn–O"}, {"frequency_cm-1": 476, "symmetry": "B1", "area_percent_of_strongest": 5, "kinetic_energy_and_motion": "O 98%; stretches Zn–O"}], "optical_modes_by_where_symmetry_allows_them": {"Raman": "A1 + 3B1", "Raman and infrared": "3B2 + 6E", "neither Raman nor infrared": "2A2"}, "mean_electronic_permittivity": 5.16}, "ground_state": {"method": "r²SCAN", "program": "dft", "energy_above_hull_meV_per_atom": 65, "magnetic_order": "none"}, "notes_on_the_results": {"notes": ["In the vibration at 204 cm⁻¹, with the largest move of an atom taken as 0.1 Å, the first-order changes of length include +0.05 Å for Zn–O (2.00 Å long) and −0.07 Å for Zn–S (2.32 Å long).", "With a least direct gap of only 1.72 eV in r²SCAN, the Raman strengths are rough, and in our test a gap of 1.2 eV gave ZnO the wrong strongest line. They grow fast as a gap narrows, so any error in the gap shows in them, and a laser of 2.33 eV that is near the real gap, or above it, gives other strengths, by resonance.", "Polar modes are given at their transverse frequencies, with only the Raman area that is scattered within about 15 cm⁻¹ of those. Their longitudinal and oblique waves scatter at other frequencies, up to 508 cm⁻¹, and are left out of the lines, the total and the shares."]}, "run_times": {"this_property": ["r²SCAN DFPT Γ-point phonons, permittivity and Born charges with their ground state (8 atoms, 128 k-points, 432-point k-mesh for the density and further k-points of its own for the field's response): 28 s on 16 vCPUs (AMD EPYC).", "r²SCAN DFPT Raman tensors and χ⁽²⁾ with their ground state (8 atoms, 5×5×5 k-mesh, 9×9×9 k-mesh for the density and further k-points of its own for the field's response): 2.2 min on 16 vCPUs (AMD EPYC).", "Together these used 42 vCPU-minutes."]}}